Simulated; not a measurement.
{"formula": "CoNi15Ge4", "space_group": "P4/mmm", "property": "plasma frequency and Fermi velocity", "method": {"name": "r²SCAN", "program": "The DFT code and BoltzTraP2 26.3.1", "known_error": "In our tests on 28 metals, its plasma frequencies missed the measured ones by 13% in the median and were mostly too high, most of all in the magnets Fe and FeSn, at 1.7 and 2.6 times the measured."}, "notes": ["BoltzTraP2 interpolated the bands from 630 irreducible k-points. The sums over the Fermi surface are at 300 K, without spin–orbit coupling. The plasma frequency is Drude's, unscreened. All electrons are taken to have one mean free path λ, which isn't calculated. Correlations that make electrons heavier are left out.", "These are the figures of the magnetic order that is given, and can change much with that order.", "The remaining notes are on the crystal's structure and ground state.", "r²SCAN puts the magnetic metals Cr, Fe and Co too low in energy beside many of their compounds, so one that has been made can seem unstable, most of all where that element is among its competing phases.", "r²SCAN can give a metal moments that are too large, or that the real one lacks, and can choose the wrong order."], "caution": "The crystal's structure or ground state is in some doubt; see the notes after the results.", "values": {"plasma_frequency_eV": 2.09, "rms_fermi_velocity_1e5_m_per_s": 1.83, "resistivity_times_mean_free_path_1e-16_ohm_m2": 26.1, "lowest_plasma_frequency_eV": 1.49, "highest_plasma_frequency_eV": 2.34, "resistivity_times_mean_free_path_along_best_axis_1e-16_ohm_m2": 21.1, "resistivity_times_mean_free_path_along_worst_axis_1e-16_ohm_m2": 49.0, "spin_polarisation_of_current_percent": 39}, "structure": {"cell": {"a": 3.526, "c": 17.631}, "sites": [["Co", "1a", 0, 0, 0], ["Ni", "1c", 0.5, 0.5, 0], ["Ni", "2e", 0, 0.5, 0.5], ["Ni", "2h", 0.5, 0.5, 0.1991], ["Ni", "2h", 0.5, 0.5, 0.3996], ["Ni", "4i", 0, 0.5, 0.0978], ["Ni", "4i", 0, 0.5, 0.2992], ["Ge", "2g", 0, 0, 0.199], ["Ge", "2g", 0, 0, 0.3996]], "relaxed_in": "r²SCAN", "starting_structure": "a calculated one from the Alexandria database"}, "ground_state": {"method": "r²SCAN", "program": "dft", "energy_above_hull_meV_per_atom": 13, "magnetic_order": "ferromagnetic", "kind_of_order_is_decided_in_this_method": false}, "notes_on_the_results": {"notes": ["The plasma frequency is 2.34 eV in the ab plane and 1.49 along c, with a root mean square of 2.09.", "The resistivity times λ is 21.1 × 10⁻¹⁶ Ω m² in the ab plane and 49.0 along c, with a harmonic mean of 26.1.", "The mean plasma frequency is 1.74 eV for the majority spin and 1.16 eV for the minority spin, which add in squares. In these sums the two spins have 0.10 and 0.45 states per eV and atom, with root-mean-square velocities of 3.55 and 1.12 × 10⁵ m/s. With one relaxation time, the current's spin polarisation is 39%, in favour of the majority spin.", "The remaining notes are on the crystal's structure and ground state.", "The magnetic order is undecided, since the lowest states are too close to rank with confidence."]}, "run_times": {"this_property": ["r²SCAN single point with band energies, 13 runs (20 atoms, 968 k-points, spin-polarised): from 60 s (bands at 112 k-points) to 4.0 min (bands at 132 k-points) on 16 vCPUs, summing to 21 min.", "BoltzTraP2, band interpolation and Boltzmann transport, 4 runs (20 atoms): from 6 s (31 bands, 56 irreducible k-points) to 13 s (33 bands, 630 irreducible k-points) on 4 vCPUs (AMD EPYC), summing to 31 s.", "Together these used 5.5 vCPU-hours."]}}